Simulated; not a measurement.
{"formula": "C24H30Fe4O14", "space_group": "P-1", "property": "magnetic ordering temperature, exchange couplings and magnons", "method": {"name": "r²SCAN+rVV10 fit to collinear orders' energies, with a classical Monte Carlo", "program": "The DFT code and UppASD 6.0.2", "known_error": "On insulators in our tests, it came within a quarter of the measured ordering temperature for 8 of 17, and was mostly too high."}, "notes": ["The couplings are from the energies of collinear orders, with the relaxed crystal held. 16 runs were made, in cells of up to 144 atoms. The k-meshes have 16 to 36 points.", "The Curie–Weiss temperature is much rougher than an ordering temperature, and can have the wrong sign where couplings compete.", "A coupling's neighbours are the number of such pairs that an atom of its first site has, on average.", "With the same couplings, quantum spins S would have mean-field and Curie–Weiss temperatures (S + 1)/S times as large as these classical ones.", "For Cr, Mn, Fe and Ni, r²SCAN's couplings are about 1.2 to 2.2 times too strong (judging by Alaei et al., arXiv:2504.15764). Classical spins order too low, which partly hides that in the temperature.", "An element's sites are numbered as they come in the structure.", "The remaining notes are on the crystal's structure and ground state.", "Without a U, the gap in r²SCAN+rVV10 of a compound with moments on an open d shell can be several times too narrow.", "r²SCAN+rVV10 can choose the wrong magnetic order, or give one to a crystal that really has none."], "caution": "Some of these results are doubtful; see the notes after them.", "structure": {"cell": {"a": 4.968, "b": 11.872, "c": 12.373, "alpha": 61.89, "beta": 86.18, "gamma": 91.61}, "sites": [["Fe", "2i", 0.0217, 0.1393, 0.3913], ["Fe", "2i", 0.4324, 0.9876, 0.6252], ["H", "2i", 0.1035, 0.8037, 0.1882], ["H", "2i", 0.0983, 0.8034, 0.9859], ["H", "2i", 0.1215, 0.4212, 0.543], ["H", "2i", 0.1309, 0.4808, 0.9471], ["H", "2i", 0.2164, 0.1582, 0.9699], ["H", "2i", 0.2296, 0.0315, 0.8492], ["H", "2i", 0.2863, 0.491, 0.3282], ["H", "2i", 0.3062, 0.6575, 0.3973], ["H", "2i", 0.2896, 0.4183, 0.1659], ["H", "2i", 0.3386, 0.9208, 0.0768], ["H", "2i", 0.3222, 0.4339, 0.8527], ["H", "2i", 0.3299, 0.2753, 0.0755], ["H", "2i", 0.3441, 0.656, -0.006], ["H", "2i", 0.3834, 0.5498, 0.6291], ["H", "2i", 0.4211, 0.315, 0.7114], ["C", "2i", -0.0028, 0.8758, 1.0013], ["C", "2i", 0.0151, 0.0026, 0.8798], ["C", "2i", 0.1045, 0.0244, 0.215], ["C", "2i", 0.122, 0.8938, 0.1018], ["C", "2i", 0.2546, 0.2611, 0.5283], ["C", "2i", 0.3158, 0.3889, 0.5245], ["C", "2i", 0.337, 0.4662, 0.9217], ["C", "2i", 0.392, 0.7019, 0.7627], ["C", "2i", 0.4306, 0.4859, 0.3931], ["C", "2i", 0.4569, 0.3645, 0.0341], ["C", "2i", 0.4924, 0.6179, 0.3819], ["C", "2i", 0.4922, 0.4079, 0.1322], ["O", "2i", 0.0566, 0.9309, 0.7307], ["O", "2i", 0.0704, 0.2567, 0.4644], ["O", "2i", 0.1469, 0.6991, 0.7459], ["O", "2i", 0.2463, 0.9896, 0.487], ["O", "2i", 0.3473, 0.0106, 0.2327], ["O", "2i", 0.3933, 0.1696, 0.5916], ["O", "2i", 0.4459, 0.1993, 0.3019]], "relaxed_in": "r²SCAN+rVV10", "starting_structure": "a measured one from the Crystallography Open Database"}, "values": {"neel_temperature_K": null, "mean_field_temperature_K": null, "curie_weiss_temperature_K": 165, "model_keeps_the_order": true, "magnon_bandwidth_meV": null, "mean_spins_with_what_they_induce_μB": {"Fe1": 4.5, "Fe2": 4.5}, "chief_couplings": [{"pair": "Fe1–Fe2", "distance_Å": 2.75, "neighbours": 1, "spins": "parallel", "J_meV": 146.8}, {"pair": "Fe1–Fe2", "distance_Å": 3.18, "neighbours": 1, "spins": "parallel", "J_meV": -13.3}, {"pair": "Fe1–Fe2", "distance_Å": 3.44, "neighbours": 1, "spins": "opposed", "J_meV": -48.2}, {"pair": "Fe1–Fe2", "distance_Å": 3.72, "neighbours": 1, "spins": "opposed", "J_meV": -63.7}, {"pair": "Fe2–Fe2", "distance_Å": 3.0, "neighbours": 1, "spins": "opposed", "J_meV": 26.5}, {"pair": "Fe2–Fe2", "distance_Å": 9.49, "neighbours": 1, "spins": "opposed", "J_meV": 0.0}, {"pair": "Fe1–Fe1", "distance_Å": 3.12, "neighbours": 1, "spins": "opposed", "J_meV": 19.8}, {"pair": "Fe1–Fe1", "distance_Å": 4.97, "neighbours": 2, "spins": "parallel", "J_meV": -2.0}]}, "ground_state": {"method": "r²SCAN+rVV10", "program": "dft", "energy_above_hull_meV_per_atom": 104, "magnetic_order": "antiferromagnetic"}, "notes_on_the_results": {"notes": ["They are fitted to E = −Σ J e·e over pairs of unit vectors, so a positive J favours parallel spins. There are 9 couplings, out to 9.5 Å, which take in those of longer bonds. Of the couplings, 1 is too small to tell from none, and taken as none. The fit has no separate term for 6 bonds within that reach, the shortest at 4.97 Å, so their couplings are either missing or taken in by others. The fit misses the energies by 0.00 meV per spin, where those energies span 250 meV per spin.", "All of one atom's couplings add up to: Fe1 +222, Fe2 +219 meV. In such a sum each counts as positive where it favours this order. In the model, parallel spins lie 89 meV per spin above this order, with the structure held.", "This order isn't quite stable in the model, but cooling it in UppASD finds nothing that is lower by a thousandth of its energy.", "In a classical Monte Carlo (UppASD) it is disordered even at a twenty-fifth of the 852 K of mean field, so no ordering temperature or magnons are given. Its couplings of over a twentieth of the strongest join the spins only into chains."]}, "run_times": {"this_property": ["r²SCAN+rVV10 single point, 16 runs (spin-polarised): from 30 s (72 atoms, 36 k-points) to 1.8 min (144 atoms, 3×3×3 k-mesh) on 16 vCPUs (AMD EPYC), summing to 16 min.", "UppASD, classical Heisenberg Monte Carlo temperature scan with the model's ground state and spin waves (4 spins and 13 couplings per cell, supercells of some thousands of spins): 12 s on 16 vCPUs (AMD EPYC).", "Together these used 4.3 vCPU-hours."]}}